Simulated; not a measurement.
{"formula": "Lu2O2(O2)", "space_group": "C2/m", "property": "point defect", "of": {"defect": "C on O's site", "site": ["O", "4i", 0.4042, 0, 0.5478]}, "method": {"name": "HSE06 supercell at one k-point, with the atoms held where r²SCAN left them after a search in PBEsol, and corrected for its size", "program": "VASP 6.6.1, with our DFT code for the band gap and the permittivities, and pydefect 0.10.1 for the correction"}, "notes": ["VASP then ran HSE06 on six of the defect's structures and on the perfect cell, with the atoms held. Those are the states that were stable in r²SCAN or might become so, and the hybrid hasn't tested any other charge. The valence-band top is the perfect cell's highest level, moved by r²SCAN's step from its k-point to the true top, and the gap of 5.9 eV is HSE06's by our DFT code.", "Only the nearest neighbours are listed, so longer bonds may be left out.", "The remaining notes are on the crystal's structure and ground state.", "The gap in r²SCAN is typically 20 to 30% too narrow, by our tests."], "caution": "Some of these results are doubtful; see the notes after them.", "values": {"host_band_gap_eV": 5.93, "stable_charges": [2, -1, -2], "further_charges_may_be_stable": true, "transition_levels": [{"charges": "+2/-1", "above_valence_band_eV": 1.48, "below_conduction_band_eV": 4.45}, {"charges": "-1/-2", "above_valence_band_eV": 3.18, "below_conduction_band_eV": 2.75}]}, "structure": {"cell": {"a": 6.762, "b": 3.577, "c": 6.035, "beta": 95.77}, "sites": [["Lu", "4i", 0.1795, 0, 0.2278], ["O", "4i", 0.1454, 0, 0.8535], ["O", "4i", 0.4042, 0, 0.5478]], "relaxed_in": "r²SCAN", "starting_structure": "a calculated one from the Alexandria database"}, "ground_state": {"method": "r²SCAN", "program": "our DFT code", "energy_above_hull_meV_per_atom": 25, "magnetic_order": "none"}, "notes_on_the_results": {"notes": ["Charges from +2 to −2 were calculated, in a supercell of 72 atoms whose images lie 9.5 Å apart. There, at one mean-value k-point, away from Γ, VASP relaxed 17 defect structures with PBEsol, and then, with r²SCAN, the best at each charge that the defect held. A relaxation stops, often at its first step in the second functional, once it is predicted to gain under 4 meV more in the first or 8 meV in the second, and that gain is counted. One that runs out of steps may have up to 50 meV left. The size correction (after Kumagai and Oba) uses a static permittivity of 10.1 to 11.4 by axis. Of two sites it is on the one that is lowest at a charge of −2, by 5.64 eV in PBEsol. Its other charges were started only there, and on another site its levels may differ.", "As the Fermi level rises through the gap, the defect's charge goes from +2 to −1, then −2. (+2/−1) lies 1.48 eV above the valence-band top and 4.45 eV below the conduction-band bottom. It takes more than one electron at once (negative U), and there the charge +1 lies 0.08 eV higher and 0 lies 0.98 eV higher. (−1/−2) lies 3.18 eV above the valence-band top and 2.75 eV below the conduction-band bottom.", "Counting from the valence-band top, the study from r²SCAN's energies, in the same gap, has (+2/−1) at 1.45 eV; (−1/−2) at 3.18 eV.", "At a charge of −2, it has 2 O at 1.31 Å, where O had 1 O at 1.47 Å, and lies 0.3 Å off the site, and one O atom has moved 1.8 Å towards the defect's site. At a charge of −1, with one unpaired electron and 88% of the atoms' spin on two O, it has 2 O at 1.30 Å, where O had 1 O at 1.47 Å, and lies 0.3 Å off the site, and one O atom has moved 1.8 Å towards the defect's site. At a charge of +2, it has 1 O at 1.17 Å, where O had 1 O at 1.47 Å, and lies 0.6 Å off the site.", "At a charge of +2, HSE06 leaves a force of 1.6 eV/Å, net of any in the perfect cell, on an atom, so that state might gain up to some tenths of an eV by relaxing.", "In the study in r²SCAN, the last electron at a charge of −2 is bound hardly more deeply, if at all, than one that traps itself in the perfect crystal, which gains 2.67 eV with its self-interaction avoided. So it may belong or pass to the host, and that charge may not be stable. HSE06 often makes so wide a gap too narrow, by a few tenths of an eV or, in the widest, by over 2 eV, so levels may lie further from one edge or both than is given, and one just inside the true gap may be missed."], "on_the_method": {"known_error": "Only two deep acceptors' levels were checked, which were 0.06 and 0.13 eV deeper than measured."}}, "run_times": {"this_property": ["Our DFT code, r²SCAN single point (6 atoms, 128 k-points): 6 s on 4 vCPUs (AMD EPYC).", "Our DFT code, HSE06 single point with band energies (6 atoms, 81 k-points, bands at 8 k-points): 38 s on 16 vCPUs (Intel Xeon).", "Our DFT code, r²SCAN single point with band energies (6 atoms, 256 k-points, bands at 4 k-points): 7 s on 4 vCPUs (Intel Xeon Platinum 8488C).", "Our DFT code, r²SCAN DFPT Γ-point phonons, permittivity and Born charges with their ground state (6 atoms, 128 k-points, further k-points of its own for the field's response): 11 s on 16 vCPUs (AMD EPYC).", "pydefect, finite-size charge corrections, 34 runs: 2 to 6 s each on 4 vCPUs, summing to 93 s.", "Its runs, timed or not, include those on the perfect crystal, and the semilocal search for the defect's structures."]}}